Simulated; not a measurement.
{"material": "amorphous SiO₂/largely crystalline HfO₂ with an oxide layer of 50% Ge and 50% Lu, at 10.9×10¹⁴ cations/cm²", "family": "thinner and thicker dipole layers between amorphous silica and largely crystalline hafnia", "design": {"dopant": "Ge", "codopant": "Lu", "share": 50, "cations": 12}, "added_cations_1e14_per_cm2": {"Ge": 5.44, "Lu": 5.44}, "method": "Learned potentials made this structure. NEP89 quenched the two films, and PET-MAD relaxed them, and then, with every mass set to 25 u, melted the middle of the stack at 5000 K, held it at 3200 K for 4.5 ps, cooled it to 1400 K in 9 ps and then to 100 K, and relaxed it. r²SCAN at 500 eV (PAW, Γ point, dipole correction) then relaxed it for up to 12 steps, towards 0.12 eV/Å. Atoms tagged 0 stayed where the potentials put them, and those tagged 2 moved as one body. The undoped stacks' and crystalline oxides' values were calculated beforehand in the DFT code, with the same PAW files. A threshold shift is the vacuum step of a blank, which is the same stack with a layer of HfO₂, less this stack's. The blank's layer has as many cations as this one. What HSE06 adds to the blank is taken from a blank with eight. No cell was tested for whether bonds still join the silica to the hafnia.", "check_against_measurements": "At this dose the method failed its check. With La, Al and Y, mean shifts from the blank were 0.37 V off, where predicting no shift gives 0.29, though the three came out in the measured order. From the stack with no layer, which wasn't the check's zero, they were 0.20 V off. The measured values were interpolated or scaled from other doses, and the other elements and quantities are unchecked at this one. No measured shift was compared for Ge. No measured shift was compared for Lu.", "limits": "There is no silicon channel, gate metal or fixed charge, and the layer was put at the interface by hand. The potentials have no explicit long-range electrostatics. PET-MAD's energies favour large dipoles more than r²SCAN's do, so it probably exaggerates differences between layers. The slab's free faces can set its gap. The melt's height is fixed by an assumed volume for each oxide, which the added thickness mostly repeats.", "note": "This is one small glass. Its step scatters from glass to glass by 0.6 to 1.2 V, depending on the layer, so only the mean of many is a prediction. A state's shares are as the DFT code divides it among the atoms, and another division would give other shares.", "zero_of_the_shifts": "The blank only adds HfO₂ to HfO₂, which should shift nothing, yet its vacuum step lies 0.41 ± 0.05 V from that of the stack with no layer, for an unknown cause. So the zero of these shifts is unsure by about that much, and those from the blank were mostly more negative than the measured ones. This layer's mean shift is negative from the blank and positive from the stack with no layer, so the calculation doesn't show which way it moves a threshold.", "threshold_shift_of_all_cells_V": {"mean": -0.181, "standard_error": 0.082, "cells": 127, "mean_from_the_stack_with_no_layer": 0.219}, "left_out_of_the_mean_because": "the gap was under 0.2 eV", "r2SCAN": {"vacuum_step_hafnia_less_silica_eV": -0.656, "slab_gap_eV": 0.016, "highest_filled_state_shares": {"O": 0.89, "Si": 0.01, "Hf": 0.03, "Ge": 0.04, "Lu": 0.03}, "lowest_empty_state_shares": {"O": 0.92, "Si": 0.0, "Hf": 0.02, "Ge": 0.04, "Lu": 0.03}, "threshold_shift_V": -1.326, "largest_force_left_eV_per_angstrom": 0.119, "dopants": {"Ge": {"effective_coordination_number": 3.66, "oxygen_bond_angstrom": 1.779, "share_of_its_oxygens_on_Si": 0.48, "share_of_its_oxygens_on_Hf": 0.24}, "Lu": {"effective_coordination_number": 5.45, "oxygen_bond_angstrom": 2.218, "share_of_its_oxygens_on_Si": 0.13, "share_of_its_oxygens_on_Hf": 0.65}}, "Si_O_Si_bridges": 42, "oxygens_on_one_Si": 13, "O_O_bonds": 0}, "structure_from_the_learned_potentials": {"cell_angstrom": [10.5, 10.5, 30.0], "elements": "O O O O Si O Si O O O O O Si O O Si Si Si O Si Si O O O Si O Si O O Si O O O Si O O O O O Si Si O O Si O O O O O Si Si O O O O O O Si Si O Si O O O Si Si O O Si O O Si O O Hf Hf O O O O O O O O O Hf Hf O Hf O Hf Hf Hf Hf O O Hf O Hf O O O O O O O O Hf Hf O Hf Hf Hf O O O Hf O O O O O O Hf O Hf O O O O O O Hf Hf O O O Hf O O O O Hf Hf O O O Ge Lu Lu Ge O O Ge O O O O Ge O O O Ge O Lu Lu O Ge Lu O O O O O O Lu O", "tags": "101100001101111010111001000011101101111100010001011101000000111001010010112112121122211212111222212212111212222211222221211211111212212111122212111111111111111111111111111111111", "positions_angstrom": [[5.106, 6.58, 10.056], [8.443, 6.073, 7.606], [0.539, 6.497, 12.203], [5.331, 9.993, 11.832], [9.724, 2.888, 8.087], [2.887, 0.908, 7.792], [4.263, 3.494, 6.76], [10.034, 6.24, 5.596], [0.867, 8.818, 9.921], [1.567, 1.638, 12.582], [4.219, 4.968, 6.093], [7.95, 5.778, 10.13], [3.528, 1.835, 9.08], [2.374, 6.469, 10.171], [3.758, 4.41, 15.356], [7.697, 0.242, 5.617], [2.346, 2.833, 11.859], [8.454, 5.959, 5.973], [7.285, 0.909, 10.867], [0.355, 4.973, 12.714], [1.072, 7.21, 10.83], [3.634, 6.554, 7.954], [2.22, 6.694, 5.79], [9.526, 1.753, 11.931], [1.938, 1.7, 6.705], [7.77, 4.581, 5.382], [6.352, 8.117, 5.876], [4.83, 7.526, 5.732], [10.272, 6.643, 9.862], [5.906, 0.188, 10.478], [7.694, 3.33, 10.794], [3.028, 2.708, 6.004], [8.912, 8.871, 8.823], [9.257, 5.776, 9.002], [8.655, 2.882, 6.9], [9.244, 1.891, 9.283], [5.61, 6.317, 15.953], [2.031, 8.27, 11.929], [2.62, 2.334, 10.318], [8.495, 1.926, 10.731], [7.491, 9.409, 8.26], [9.236, 10.458, 5.173], [0.541, 7.594, 7.691], [0.126, 0.969, 12.859], [6.641, 9.567, 5.144], [3.904, 3.24, 8.352], [10.012, 4.357, 8.722], [6.446, 9.589, 9.447], [6.643, 8.289, 7.459], [3.665, 7.13, 9.459], [7.948, 4.717, 11.503], [7.367, 10.139, 13.589], [7.672, 0.173, 7.251], [10.382, 1.005, 14.426], [0.144, 10.117, 7.458], [0.609, 8.67, 5.29], [5.844, 3.1, 6.588], [0.024, 8.908, 8.539], [0.727, 7.261, 6.09], [7.322, 1.73, 5.065], [5.77, 7.866, 15.454], [1.346, 4.1, 11.748], [3.605, 8.722, 9.638], [1.306, 0.767, 5.533], [0.179, 10.134, 5.828], [6.378, 9.181, 12.845], [0.671, 2.4, 7.506], [6.656, 5.446, 12.154], [3.73, 6.478, 6.357], [7.495, 7.1, 5.331], [4.831, 1.108, 9.708], [7.357, 3.101, 5.971], [4.132, 8.703, 18.901], [1.096, 2.335, 16.594], [7.364, 7.201, 24.507], [9.305, 3.8, 20.185], [5.828, 0.421, 19.37], [8.512, 1.952, 24.935], [8.329, 5.465, 19.092], [8.838, 3.703, 23.122], [4.763, 1.896, 21.319], [7.476, 3.076, 20.414], [3.261, 5.448, 24.933], [0.864, 3.699, 22.929], [0.825, 8.951, 24.888], [0.382, 0.322, 20.747], [5.634, 3.555, 20.656], [8.513, 8.95, 24.935], [8.949, 7.153, 20.027], [6.112, 3.704, 22.922], [5.013, 7.227, 20.19], [1.579, 2.382, 18.576], [1.499, 7.679, 21.012], [7.364, 3.702, 24.509], [3.267, 8.955, 24.932], [6.071, 8.953, 24.876], [4.703, 8.954, 23.402], [8.561, 2.728, 15.217], [9.955, 8.952, 23.413], [3.266, 1.952, 24.931], [0.405, 0.565, 18.779], [3.583, 3.702, 23.114], [6.125, 3.432, 14.016], [9.712, 5.599, 21.254], [10.104, 8.782, 21.285], [3.588, 7.202, 23.122], [0.81, 4.12, 19.522], [4.703, 1.954, 23.402], [7.367, 0.2, 24.508], [0.822, 1.953, 24.89], [9.955, 1.953, 23.414], [2.117, 3.7, 24.512], [6.765, 10.08, 20.811], [7.292, 1.007, 16.981], [8.836, 7.205, 23.117], [6.067, 5.452, 24.879], [2.117, 7.202, 24.513], [6.114, 7.2, 22.92], [0.866, 7.204, 22.928], [2.921, 6.591, 20.135], [3.587, 0.204, 23.115], [2.732, 4.097, 17.912], [6.095, 3.657, 16.716], [2.122, 0.201, 24.514], [9.492, 2.761, 18.368], [8.908, 0.831, 18.192], [4.971, 3.446, 18.809], [9.963, 2.06, 21.284], [2.011, 1.56, 20.423], [0.819, 5.456, 24.88], [4.893, 9.056, 21.283], [8.509, 5.454, 24.932], [4.7, 5.451, 23.404], [1.617, 5.672, 18.525], [6.071, 1.954, 24.875], [7.091, 8.09, 20.348], [5.074, 5.456, 21.226], [7.419, 6.456, 17.336], [0.471, 7.259, 19.362], [8.84, 0.202, 23.122], [0.865, 0.201, 22.933], [6.114, 0.201, 22.922], [4.458, 4.912, 17.171], [9.951, 5.455, 23.408], [4.622, 8.82, 16.141], [9.264, 4.696, 12.347], [0.352, 5.851, 17.029], [6.476, 6.776, 11.035], [2.232, 0.657, 15.863], [5.326, 1.696, 17.507], [4.383, 3.137, 14.375], [8.764, 7.75, 18.085], [3.691, 3.098, 12.731], [1.167, 8.921, 13.474], [9.581, 10.142, 16.708], [0.115, 9.913, 12.391], [5.706, 6.281, 18.523], [7.242, 8.137, 16.064], [7.205, 3.787, 15.377], [0.234, 8.058, 14.626], [3.142, 6.594, 17.338], [0.55, 4.62, 14.226], [3.444, 8.335, 17.35], [5.617, 8.148, 13.844], [8.418, 0.519, 15.15], [3.69, 0.257, 20.092], [2.382, 9.905, 14.171], [2.552, 9.733, 10.784], [10.485, 8.169, 16.697], [4.177, 1.697, 15.4], [8.19, 5.18, 15.939], [3.24, 1.119, 18.028], [2.084, 9.475, 20.79], [7.153, 8.181, 11.725], [8.562, 0.054, 20.014], [10.288, 3.969, 16.013], [1.944, 9.145, 16.987]]}, "structure_after_r2SCAN": {"cell_angstrom": [10.5, 10.5, 30.0], "elements": "O O O O Si O Si O O O O O Si O O Si Si Si O Si Si O O O Si O Si O O Si O O O Si O O O O O Si Si O O Si O O O O O Si Si O O O O O O Si Si O Si O O O Si Si O O Si O O Si O O Hf Hf O O O O O O O O O Hf Hf O Hf O Hf Hf Hf Hf O O Hf O Hf O O O O O O O O Hf Hf O Hf Hf Hf O O O Hf O O O O O O Hf O Hf O O O O O O Hf Hf O O O Hf O O O O Hf Hf O O O Ge Lu Lu Ge O O Ge O O O O Ge O O O Ge O Lu Lu O Ge Lu O O O O O O Lu O", "tags": "101100001101111010111001000011101101111100010001011101000000111001010010112112121122211212111222212212111212222211222221211211111212212111122212111111111111111111111111111111111", "positions_angstrom": [[4.994, 6.452, 10.116], [8.443, 6.073, 7.606], [0.451, 6.439, 12.184], [5.236, 10.002, 11.751], [9.724, 2.888, 8.087], [2.887, 0.908, 7.792], [4.263, 3.494, 6.76], [10.034, 6.24, 5.596], [0.866, 8.806, 9.918], [1.466, 1.589, 12.546], [4.219, 4.968, 6.093], [7.88, 5.738, 10.105], [3.506, 1.836, 9.054], [2.289, 6.427, 10.148], [3.5, 4.454, 15.21], [7.697, 0.242, 5.617], [2.216, 2.779, 11.772], [8.454, 5.959, 5.973], [7.275, 0.848, 10.832], [0.253, 4.906, 12.658], [0.998, 7.168, 10.819], [3.634, 6.554, 7.954], [2.22, 6.694, 5.79], [9.419, 1.763, 11.952], [1.938, 1.7, 6.705], [7.77, 4.581, 5.382], [6.352, 8.117, 5.876], [4.83, 7.526, 5.732], [10.19, 6.669, 9.857], [5.872, 0.19, 10.427], [7.591, 3.282, 10.728], [3.028, 2.708, 6.004], [8.91, 8.889, 8.835], [9.217, 5.755, 9.004], [8.655, 2.882, 6.9], [9.251, 1.889, 9.287], [5.281, 6.387, 15.809], [1.924, 8.215, 11.945], [2.517, 2.255, 10.254], [8.443, 1.908, 10.697], [7.491, 9.409, 8.26], [9.236, 10.458, 5.173], [0.541, 7.594, 7.691], [0.018, 0.937, 12.821], [6.641, 9.567, 5.144], [3.904, 3.24, 8.352], [10.012, 4.357, 8.722], [6.391, 9.586, 9.399], [6.643, 8.289, 7.459], [3.607, 7.069, 9.473], [7.861, 4.658, 11.45], [7.225, 10.085, 13.518], [7.672, 0.173, 7.251], [10.287, 0.969, 14.406], [0.144, 10.117, 7.458], [0.609, 8.67, 5.29], [5.844, 3.1, 6.588], [0.024, 8.908, 8.539], [0.727, 7.261, 6.09], [7.322, 1.73, 5.065], [5.439, 7.934, 15.31], [1.206, 4.032, 11.661], [3.592, 8.659, 9.696], [1.306, 0.767, 5.533], [0.179, 10.134, 5.828], [6.234, 9.146, 12.754], [0.671, 2.4, 7.506], [6.599, 5.381, 12.154], [3.73, 6.478, 6.357], [7.495, 7.1, 5.331], [4.816, 1.143, 9.686], [7.357, 3.101, 5.971], [3.779, 8.852, 18.73], [0.719, 2.468, 16.535], [6.877, 7.413, 24.325], [8.885, 4.005, 19.994], [5.463, 0.595, 19.226], [8.025, 2.164, 24.753], [7.928, 5.645, 18.949], [8.351, 3.915, 22.94], [4.302, 2.102, 21.132], [7.03, 3.29, 20.264], [2.775, 5.66, 24.751], [0.377, 3.911, 22.748], [0.338, 9.163, 24.706], [-0.046, 0.505, 20.597], [5.187, 3.76, 20.535], [8.026, 9.162, 24.754], [8.555, 7.365, 19.898], [5.626, 3.916, 22.741], [4.658, 7.415, 20.03], [1.337, 2.527, 18.457], [1.096, 7.854, 20.86], [6.877, 3.914, 24.327], [2.781, 9.167, 24.75], [5.585, 9.165, 24.695], [4.217, 9.166, 23.22], [8.336, 2.817, 15.072], [9.469, 9.164, 23.231], [2.78, 2.164, 24.749], [-0.015, 0.865, 18.635], [3.096, 3.914, 22.932], [5.886, 3.369, 13.969], [9.301, 5.792, 21.081], [9.658, 8.958, 21.09], [3.101, 7.414, 22.94], [0.372, 4.236, 19.289], [4.216, 2.166, 23.22], [6.88, 0.412, 24.327], [0.336, 2.165, 24.708], [9.468, 2.165, 23.232], [1.63, 3.912, 24.33], [6.371, 10.268, 20.688], [6.941, 1.113, 16.756], [8.349, 7.417, 22.935], [5.58, 5.664, 24.697], [1.63, 7.414, 24.331], [5.627, 7.412, 22.739], [0.379, 7.416, 22.746], [2.508, 6.771, 19.97], [3.1, 0.416, 22.933], [2.393, 4.251, 17.79], [5.799, 3.75, 16.635], [1.635, 0.413, 24.332], [8.863, 3.0, 18.16], [8.494, 1.023, 18.064], [4.564, 3.608, 18.643], [9.518, 2.265, 21.096], [1.617, 1.715, 20.314], [0.332, 5.668, 24.699], [4.481, 9.256, 21.112], [8.023, 5.666, 24.75], [4.214, 5.663, 23.222], [1.264, 5.833, 18.423], [5.584, 2.166, 24.694], [6.69, 8.283, 20.196], [4.61, 5.649, 21.052], [7.066, 6.553, 17.202], [0.085, 7.418, 19.199], [8.353, 0.414, 22.941], [0.379, 0.413, 22.751], [5.628, 0.413, 22.74], [4.128, 5.046, 17.015], [9.464, 5.667, 23.226], [4.266, 8.875, 15.953], [9.178, 4.62, 12.283], [0.013, 6.015, 16.909], [6.39, 6.706, 11.034], [1.816, 0.768, 15.711], [4.987, 1.782, 17.358], [4.14, 3.148, 14.276], [8.386, 7.886, 17.949], [3.562, 3.087, 12.61], [0.979, 8.864, 13.416], [9.232, 10.25, 16.646], [-0.033, 9.891, 12.339], [5.342, 6.43, 18.375], [6.892, 8.229, 15.944], [6.941, 3.826, 15.305], [-0.019, 8.07, 14.556], [2.78, 6.715, 17.18], [0.437, 4.56, 14.176], [3.102, 8.451, 17.185], [5.361, 8.154, 13.693], [8.192, 0.626, 15.011], [3.307, 0.39, 19.969], [2.178, 9.859, 14.139], [2.536, 9.657, 10.816], [10.154, 8.26, 16.626], [3.826, 1.742, 15.309], [7.873, 5.265, 15.812], [2.897, 1.245, 17.911], [1.644, 9.647, 20.594], [7.04, 8.137, 11.683], [8.165, 0.243, 19.87], [9.963, 4.117, 15.933], [1.596, 9.288, 16.874]]}, "run_times": ["melt and quench of 2 cells with the learned potential PET-MAD, 64 runs (177 atoms): 4,263 to 6,006 s each on 4 vCPUs (AMD EPYC).", "r²SCAN relaxation, 127 runs (177 atoms): 154 to 1,325 s each on 16 vCPUs (AMD EPYC, Intel Xeon).", "HSE06 single point, 4 runs (177 atoms): 616 to 988 s each on 16 vCPUs (AMD EPYC, Intel Xeon).", "r²SCAN relaxation (177 atoms): 655 s on 16 vCPUs (Intel Xeon)."]}